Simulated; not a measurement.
{"series": "Selective deposition: each precursor on a layer of Si(nPr)(OMe)₃ [trimethoxy(propyl)silane] on bare cubic TaN(100), distorted", "what_changes": "the precursor", "about": "These values are gathered from the members' own records, and the series may have further members that aren't given here. A pair of members is compared in the methods that have both. The methods disagree on it if two put it in opposite orders, each by more than any stated margin, and it's otherwise too close to tell if one is within that margin. Signs are counted likewise. A percentage is null where the mean size is within the margin. Agreement between methods doesn't show that they're right.", "quantities": [{"quantity": "the whole precursor's adsorption energy on the full layer, in eV", "methods_and_checks": ["Plane-wave PAW DFT on slabs in the DFT code. Learned potentials proposed the structures, r²SCAN+rVV10 converged them, and any other method is a single point on those. Energies have no zero-point terms. Each member has the fastest of its searched reactions, by transition-state theory at 250 °C and 10 Pa, so the sort can change along the series. A product can fall back until its by-product leaves, or until a further step uses it up, which is assumed to take a second. An H atom that splits off an arriving molecule on a metal is assumed not to return. The layer is one packing in a small periodic cell, on an ideal slab, and a missing molecule repeats in every cell. A real layer has a range of gaps, and boundaries and dirt, and can spread aside to make room. A co-reactant can also change it, as by hydrolysing a silane's remaining ligands. So these numbers don't say whether a real film grows. No barrier in a layer has been checked against a measurement. Forty cases on layers were searched again, from another seed and with twice the effort. In r²SCAN+rVV10, 76 bound states moved by 0.06 eV on average (5% of the binding), and three were lower by 0.2 to 0.9 eV. 126 reactions' tops moved by 0.15 eV (13% of their mean distance from the gas's level): 12 were lower by 0.2 to 1.3 eV, and 14 higher by 0.2 to 1.0. So the fastest rate at 250 °C moved over a hundredfold on 17 of 75 faces. Both searches share their potentials and their rules for sites, and can miss the same path. These are calculated steps on ideal slabs, and no forecast of whether or where a film grows, even where the methods agree. A rule that we built on such steps called 22 of 50 published cases of selective deposition rightly (44%), where always saying “no selectivity” gets 25. Our TaN(100) has only three planes, which may be too few. "], "members": [{"member": "Hf(NMe₂)₄ [tetrakis(dimethylamido)hafnium]", "r²SCAN+rVV10": -0.89, "rev-vdW-DF2": -0.64, "optB88-vdW": -1.01}, {"member": "MoCl₅ [molybdenum pentachloride]", "r²SCAN+rVV10": -6.41, "rev-vdW-DF2": -5.58, "optB88-vdW": -5.72}, {"member": "MoO₂Cl₂ [dichlorodioxomolybdenum]", "r²SCAN+rVV10": -6.15, "rev-vdW-DF2": -5.41, "optB88-vdW": -5.65}, {"member": "Ru(EtCp)₂ [bis(ethylcyclopentadienyl)ruthenium]", "r²SCAN+rVV10": -0.92, "rev-vdW-DF2": -0.74, "optB88-vdW": -1.06}], "agreement": {"margin": 0.1, "all methods": {"on_each_member's_sign": {"agree": 4, "disagree": 0}, "on_each_pair's_order": {"agree": 4, "disagree": 0, "too_close_to_tell": 2}}, "rev-vdW-DF2 against r²SCAN+rVV10": {"on_each_member's_sign": {"agree": 4, "disagree": 0}, "on_each_pair's_order": {"agree": 5, "disagree": 0, "too_close_to_tell": 1}, "mean_difference": 0.5, "mean_absolute_difference_as_percent_of_the_mean_size": 13.9, "mean_absolute_difference_in_changes_between_members_as_percent_of_their_mean_size": 11.2}, "optB88-vdW against r²SCAN+rVV10": {"on_each_member's_sign": {"agree": 4, "disagree": 0}, "on_each_pair's_order": {"agree": 4, "disagree": 0, "too_close_to_tell": 2}, "mean_difference": 0.233, "mean_absolute_difference_as_percent_of_the_mean_size": 10.1, "mean_absolute_difference_in_changes_between_members_as_percent_of_their_mean_size": 14.3}}}, {"quantity": "the energy of the fastest reaction's top on the full layer, from the reactants, in eV", "methods_and_checks": ["Plane-wave PAW DFT on slabs in the DFT code. Learned potentials proposed the structures, r²SCAN+rVV10 converged them, and any other method is a single point on those. Energies have no zero-point terms. Each member has the fastest of its searched reactions, by transition-state theory at 250 °C and 10 Pa, so the sort can change along the series. A product can fall back until its by-product leaves, or until a further step uses it up, which is assumed to take a second. An H atom that splits off an arriving molecule on a metal is assumed not to return. The layer is one packing in a small periodic cell, on an ideal slab, and a missing molecule repeats in every cell. A real layer has a range of gaps, and boundaries and dirt, and can spread aside to make room. A co-reactant can also change it, as by hydrolysing a silane's remaining ligands. So these numbers don't say whether a real film grows. No barrier in a layer has been checked against a measurement. Forty cases on layers were searched again, from another seed and with twice the effort. In r²SCAN+rVV10, 76 bound states moved by 0.06 eV on average (5% of the binding), and three were lower by 0.2 to 0.9 eV. 126 reactions' tops moved by 0.15 eV (13% of their mean distance from the gas's level): 12 were lower by 0.2 to 1.3 eV, and 14 higher by 0.2 to 1.0. So the fastest rate at 250 °C moved over a hundredfold on 17 of 75 faces. Both searches share their potentials and their rules for sites, and can miss the same path. These are calculated steps on ideal slabs, and no forecast of whether or where a film grows, even where the methods agree. A rule that we built on such steps called 22 of 50 published cases of selective deposition rightly (44%), where always saying “no selectivity” gets 25. Our TaN(100) has only three planes, which may be too few. "], "members": [{"member": "Hf(NMe₂)₄ [tetrakis(dimethylamido)hafnium]", "note": "Hf(NMe₂)₄ → C₈H₂₃HfN₄* + H*, by C–H scission, on the face's metal atoms. The single point of the reaction's top lies 0.06 eV below the run that made its structure, so the two are probably in different electronic states.", "r²SCAN+rVV10": 0.24, "rev-vdW-DF2": 0.51, "optB88-vdW": 0.16}, {"member": "MoCl₅ [molybdenum pentachloride]", "note": "No further reaction was searched, since in the learned potential the precursor reacts freely with the face itself. The products of scission of its Mo–Cl bond didn't keep their bonds as DFT relaxed them."}, {"member": "MoO₂Cl₂ [dichlorodioxomolybdenum]", "note": "MoO₂Cl₂ → its products* (Mo–Cl parted). It's taken to have no barrier, which DFT didn't test."}, {"member": "Ru(EtCp)₂ [bis(ethylcyclopentadienyl)ruthenium]", "note": "Ru(EtCp)₂ → C₁₄H₁₇Ru* + H*, by C–H scission, on the face's metal atoms.", "r²SCAN+rVV10": 0.4, "rev-vdW-DF2": 0.68, "optB88-vdW": 0.34}]}, {"quantity": "the whole precursor's adsorption energy on the layer with one molecule missing, in eV", "methods_and_checks": ["Plane-wave PAW DFT on slabs in the DFT code. Learned potentials proposed the structures, r²SCAN+rVV10 converged them, and any other method is a single point on those. Energies have no zero-point terms. Each member has the fastest of its searched reactions, by transition-state theory at 250 °C and 10 Pa, so the sort can change along the series. A product can fall back until its by-product leaves, or until a further step uses it up, which is assumed to take a second. An H atom that splits off an arriving molecule on a metal is assumed not to return. The layer is one packing in a small periodic cell, on an ideal slab, and a missing molecule repeats in every cell. A real layer has a range of gaps, and boundaries and dirt, and can spread aside to make room. A co-reactant can also change it, as by hydrolysing a silane's remaining ligands. So these numbers don't say whether a real film grows. No barrier in a layer has been checked against a measurement. Forty cases on layers were searched again, from another seed and with twice the effort. In r²SCAN+rVV10, 76 bound states moved by 0.06 eV on average (5% of the binding), and three were lower by 0.2 to 0.9 eV. 126 reactions' tops moved by 0.15 eV (13% of their mean distance from the gas's level): 12 were lower by 0.2 to 1.3 eV, and 14 higher by 0.2 to 1.0. So the fastest rate at 250 °C moved over a hundredfold on 17 of 75 faces. Both searches share their potentials and their rules for sites, and can miss the same path. These are calculated steps on ideal slabs, and no forecast of whether or where a film grows, even where the methods agree. A rule that we built on such steps called 22 of 50 published cases of selective deposition rightly (44%), where always saying “no selectivity” gets 25. Our TaN(100) has only three planes, which may be too few. "], "members": [{"member": "Hf(NMe₂)₄ [tetrakis(dimethylamido)hafnium]", "r²SCAN+rVV10": -3.11, "rev-vdW-DF2": -2.51, "optB88-vdW": -2.71}, {"member": "MoCl₅ [molybdenum pentachloride]", "r²SCAN+rVV10": -7.97, "rev-vdW-DF2": -7.23, "optB88-vdW": -7.32}, {"member": "MoO₂Cl₂ [dichlorodioxomolybdenum]", "r²SCAN+rVV10": -6.48, "rev-vdW-DF2": -5.7, "optB88-vdW": -5.9}, {"member": "Ru(EtCp)₂ [bis(ethylcyclopentadienyl)ruthenium]", "r²SCAN+rVV10": -1.03, "rev-vdW-DF2": -0.69, "optB88-vdW": -1.1}]}, {"quantity": "the energy of the fastest reaction's top on the layer with one molecule missing, from the reactants, in eV", "methods_and_checks": ["Plane-wave PAW DFT on slabs in the DFT code. Learned potentials proposed the structures, r²SCAN+rVV10 converged them, and any other method is a single point on those. Energies have no zero-point terms. Each member has the fastest of its searched reactions, by transition-state theory at 250 °C and 10 Pa, so the sort can change along the series. A product can fall back until its by-product leaves, or until a further step uses it up, which is assumed to take a second. An H atom that splits off an arriving molecule on a metal is assumed not to return. The layer is one packing in a small periodic cell, on an ideal slab, and a missing molecule repeats in every cell. A real layer has a range of gaps, and boundaries and dirt, and can spread aside to make room. A co-reactant can also change it, as by hydrolysing a silane's remaining ligands. So these numbers don't say whether a real film grows. No barrier in a layer has been checked against a measurement. Forty cases on layers were searched again, from another seed and with twice the effort. In r²SCAN+rVV10, 76 bound states moved by 0.06 eV on average (5% of the binding), and three were lower by 0.2 to 0.9 eV. 126 reactions' tops moved by 0.15 eV (13% of their mean distance from the gas's level): 12 were lower by 0.2 to 1.3 eV, and 14 higher by 0.2 to 1.0. So the fastest rate at 250 °C moved over a hundredfold on 17 of 75 faces. Both searches share their potentials and their rules for sites, and can miss the same path. These are calculated steps on ideal slabs, and no forecast of whether or where a film grows, even where the methods agree. A rule that we built on such steps called 22 of 50 published cases of selective deposition rightly (44%), where always saying “no selectivity” gets 25. Our TaN(100) has only three planes, which may be too few. "], "members": [{"member": "Hf(NMe₂)₄ [tetrakis(dimethylamido)hafnium]", "note": "Hf(NMe₂)₄ → C₈H₂₃HfN₄* + H*, by C–H scission, on the face's metal atoms.", "r²SCAN+rVV10": -2.44, "rev-vdW-DF2": -1.86, "optB88-vdW": -2.04}, {"member": "MoCl₅ [molybdenum pentachloride]", "note": "MoCl₅ → MoCl₄* + Cl*. It's taken to have no barrier, which DFT didn't test."}, {"member": "MoO₂Cl₂ [dichlorodioxomolybdenum]", "note": "MoO₂Cl₂ → its products* (Mo–Cl parted). It's taken to have no barrier, which DFT didn't test."}, {"member": "Ru(EtCp)₂ [bis(ethylcyclopentadienyl)ruthenium]", "note": "Ru(EtCp)₂ → C₁₄H₁₇Ru* + H*, by C–H scission, on the face's metal atoms. The single point of the reaction's top lies 0.06 eV below the run that made its structure, so the two are probably in different electronic states.", "r²SCAN+rVV10": 0.14, "rev-vdW-DF2": 0.39, "optB88-vdW": -0.03}]}]}